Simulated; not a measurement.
{"formula": "VCu5Au6", "space_group": "Immm", "property": "Mössbauer parameters", "of": {"nucleus": "197Au"}, "method": {"name": "r²SCAN", "program": "dft", "known_error": "Those of linear gold(I) were 11 to 38% too small, and those of square-planar gold(III) up to 1.9 mm/s off, most of all where the measured one is near zero. These runs use the DFT code's usual PAW data, as the ground state did."}, "notes": ["The hyperfine field rests on the calculated magnetic order, leaves out its orbital and dipolar parts, which can be as large, and isn't given as a value. It has hardly been tested at this nucleus, and may be several times off.", "Spin–orbit coupling is left out, which can move the gradients at and beside Au. In our tests it moved some heavy elements' by next to nothing, and Bi's in Bi₂Se₃ by over half.", "The gradients are those of the magnetic state, whose order, uneven filling of the orbitals or slight distortion can give a site a gradient or an asymmetry that the structure's symmetry forbids.", "The remaining notes are on the crystal's structure and ground state.", "r²SCAN can give a metal moments that are too large, or that the real one lacks, and can choose the wrong order."], "caution": "Some of these results are doubtful; see the notes after them.", "structure": {"cell": {"a": 4.132, "b": 6.996, "c": 12.351}, "sites": [["V", "2a", 0, 0, 0], ["Cu", "2d", 0.5, 0, 0.5], ["Cu", "4i", 0, 0, 0.3301], ["Cu", "4j", 0.5, 0, 0.1591], ["Au", "4h", 0, 0.2388, 0.5], ["Au", "8l", 0, 0.256, 0.1689]], "relaxed_in": "r²SCAN", "starting_structure": "a calculated one from the Alexandria database"}, "values": {"sites": {"Au1": {"isomer_shift_mm_per_s": null, "quadrupole_splitting_mm_per_s": -0.14, "Vzz_1e21_V_per_m2": -1.25, "asymmetry": 0.49, "Vzz_axis": "at 84° to its shortest bond (to Cu)", "contact_hyperfine_field_T": null}, "Au2": {"isomer_shift_mm_per_s": null, "quadrupole_splitting_mm_per_s": 0.76, "Vzz_1e21_V_per_m2": 7.13, "asymmetry": 0.23, "Vzz_axis": "at 54° to its shortest bond (to Cu)", "contact_hyperfine_field_T": null}}}, "ground_state": {"method": "r²SCAN", "program": "dft", "energy_above_hull_meV_per_atom": 38, "magnetic_order": "antiferromagnetic"}, "notes_on_the_results": {"notes": ["The parameters are for atoms at rest. Velocities are for the γ ray of 77.3 keV. The splitting has the sign of eQVzz, for the ground level's tabulated quadrupole moment Q of +547 mb (Stone, IAEA, INDC(NDS)-0833, 2021). A site's number counts its element's sites in the structure's order.", "At Au1 the isomer shift comes out as +2.40 mm/s.", "At Au1, a coarser mesh of k-points changes the quadrupole splitting by 0.01 mm/s.", "At Au1 the calculation gives a contact hyperfine field of zero.", "At Au2 the isomer shift comes out as +2.03 mm/s.", "At Au2 the calculation gives a contact hyperfine field of size 18.6 T.", "By Löwdin's projections in the DFT code, Au1's d orbitals hold 9.72 electrons, and dxy + dx²−y² − (dxz + dyz)/2 − dz² is −0.01, with z along the axis of Vzz; Au2's d orbitals hold 9.74 electrons, and dxy + dx²−y² − (dxz + dyz)/2 − dz² is +0.02, with z along the axis of Vzz. These counts move charge from anions to cations, so they compare only between sites with like neighbours, and to about 0.03 electron. A positive imbalance makes Vzz more positive, but uneven p orbitals, which aren't counted, often outweigh it.", "The isomer shift is against a source in Pt, from the density at the nucleus by a straight line that is fitted to the measured shifts of 12 sites. It misses those by nearly a fifth of their range, so the shift isn't given as a value.", "The remaining notes are on the crystal's structure and ground state.", "In its magnetic order, a distortion strains the crystal by up to 0.2%, which is averaged out in the structure that is given."]}, "run_times": {"this_property": ["r²SCAN single point with electric field gradients (24 atoms, 540 k-points, spin-polarised): 9.7 min on 16 vCPUs (Intel Xeon).", "r²SCAN single point with electric field gradients on a coarser k-mesh as a check (24 atoms, 240 k-points, spin-polarised): 3.6 min on 16 vCPUs (Intel Xeon).", "r²SCAN single point (24 atoms, 240 k-points, spin-polarised): 67 s on 16 vCPUs (AMD EPYC).", "Together these used 3.8 vCPU-hours."]}}